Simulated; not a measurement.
{"formula": "Ra2CmOsO6", "space_group": "Fm-3m", "property": "band gap", "method": {"name": "HSE06, without phonons or spin–orbit coupling", "program": "dft", "known_error": "We have no test on such magnets, and in our tests on four magnetic dioxides of actinides HSE06 missed the measured gap by 0.3 eV on average."}, "notes": ["The least direct gap is taken within one spin.", "Spin–orbit coupling, which is left out, may change this gap.", "The remaining notes are on the crystal's structure and ground state.", "Nearly all the compounds of Cm and Ra from which the hull is built are copies of like elements' compounds, so a missing competing phase is likelier than usual.", "The magnetic orders were compared without spin–orbit coupling, which is strong on Os, and can change which is lowest.", "r²SCAN can choose the wrong magnetic order, or give one to a crystal that really has none."], "values": {"band_gap_eV": 1.76, "gap_type": "between opposite spins", "valence_top_at": "X", "conduction_bottom_at": "X", "least_direct_gap_eV": 2.54, "least_direct_gap_at": "X", "band_gap_with_spin_orbit_eV": null}, "structure": {"cell": {"a": 8.564}, "sites": [["Ra", "8c", 0.25, 0.25, 0.25], ["Cm", "4a", 0, 0, 0], ["Os", "4b", 0.5, 0.5, 0.5], ["O", "24e", 0.2691, 0, 0]], "relaxed_in": "r²SCAN", "starting_structure": "a guess, made by putting other elements into another crystal's structure, with its cell estimated from like compounds, by learned potentials and a fit to DFT's volumes"}, "ground_state": {"method": "r²SCAN", "program": "dft", "energy_above_hull_meV_per_atom": 0, "band_gap_eV": 0.6, "band_gap_with_spin_orbit_eV": 0.48, "magnetic_order": "ferrimagnetic"}, "notes_on_the_results": {"notes": ["The valence top is in the minority spin, and the conduction bottom in the other.", "HSE06 with spin–orbit coupling isn't set up here for magnets. The change that the coupling makes in r²SCAN would leave a gap of 1.64 eV, but what it does to this partly filled shell there needn't hold in HSE06."]}, "run_times": {"this_property": ["HSE06 single point (10 atoms, 4×4×4 k-mesh, spin-polarised): 67 s on 16 vCPUs (Intel Xeon)."]}}